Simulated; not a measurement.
{"series": "Ions by the loss of L from InHL (L neutral), in the gas", "what_changes": "the ligand L", "about": "These values are gathered from the members' own records, and the series may have further members that aren't given here. A pair of members is compared in the methods that have both. The methods disagree on it if two put it in opposite orders, each by more than any stated margin, and it's otherwise too close to tell if one is within that margin. Signs are counted likewise. A percentage is null where the mean size is within the margin. Agreement between methods doesn't show that they're right.", "quantities": [{"quantity": "the threshold at 0 K of dissociative ionisation, in eV", "methods_and_checks": ["A threshold is the least energy that an electron has to bring for the parts at rest, with no barrier or resonance calculated, and a negative one means that the step gives out energy. Single points in PySCF, in a triple-zeta basis with diffuse functions (quadruple zeta for CCSD(T)), on ωB97X-D3(BJ) structures, with a shared spin–orbit shift and, unless the value is vertical, zero-point energy. A member may never have been made. Each ion has the lowest form that any start reached. Other isomers weren't searched for, and may lie lower. The check that follows covers only the members that are marked as within it. On 16 measured thresholds of dissociative ionisation (of halomethanes, three hydrides and three carbonyls), ωB97M-V is off by a mean of 0.25 eV (2.1%), which passes the limit of 3% that was set beforehand, as do its trends."], "members": [{"member": "e⁻ + InH(NH3) → InH⁺ + NH3 + 2 e⁻ (L = NH3, ammine)", "ωB97M-V": 8.38, "PBE0-D3(BJ)": 8.31, "r²SCAN-D4": 8.3, "B2GP-PLYP-D3(BJ)": 8.32, "CCSD(T)": 8.38}, {"member": "e⁻ + InH(NMe3) → InH⁺ + NMe3 + 2 e⁻ (L = NMe3, trimethylamine)", "ωB97M-V": 8.54, "PBE0-D3(BJ)": 8.45, "r²SCAN-D4": 8.45, "B2GP-PLYP-D3(BJ)": 8.55, "CCSD(T)": 8.59}, {"member": "e⁻ + InH(OH2) → InH⁺ + H2O + 2 e⁻ (L = OH2, aqua)", "ωB97M-V": 8.29, "PBE0-D3(BJ)": 8.2, "r²SCAN-D4": 8.19, "B2GP-PLYP-D3(BJ)": 8.21, "CCSD(T)": 8.28}], "agreement": {"margin": 0.05, "all methods": {"on_each_member's_sign": {"agree": 3, "disagree": 0}, "on_each_pair's_order": {"agree": 3, "disagree": 0}}, "PBE0-D3(BJ) against ωB97M-V": {"on_each_member's_sign": {"agree": 3, "disagree": 0}, "on_each_pair's_order": {"agree": 3, "disagree": 0}, "mean_difference": -0.0833, "mean_absolute_difference_as_percent_of_the_mean_size": 1.0, "mean_absolute_difference_in_changes_between_members_as_percent_of_their_mean_size": 8.0}, "r²SCAN-D4 against ωB97M-V": {"on_each_member's_sign": {"agree": 3, "disagree": 0}, "on_each_pair's_order": {"agree": 3, "disagree": 0}, "mean_difference": -0.09, "mean_absolute_difference_as_percent_of_the_mean_size": 1.1, "mean_absolute_difference_in_changes_between_members_as_percent_of_their_mean_size": 8.0}, "B2GP-PLYP-D3(BJ) against ωB97M-V": {"on_each_member's_sign": {"agree": 3, "disagree": 0}, "on_each_pair's_order": {"agree": 3, "disagree": 0}, "mean_difference": -0.0433, "mean_absolute_difference_as_percent_of_the_mean_size": 0.6, "mean_absolute_difference_in_changes_between_members_as_percent_of_their_mean_size": 36.0}, "CCSD(T) against ωB97M-V": {"on_each_member's_sign": {"agree": 3, "disagree": 0}, "on_each_pair's_order": {"agree": 3, "disagree": 0}, "mean_difference": 0.0133, "mean_absolute_difference_as_percent_of_the_mean_size": 0.2, "mean_absolute_difference_in_changes_between_members_as_percent_of_their_mean_size": 24.0}}}, {"quantity": "the threshold at 0 K of dissociative attachment, with the electron on what remains, in eV", "methods_and_checks": ["A threshold is the least energy that an electron has to bring for the parts at rest, with no barrier or resonance calculated, and a negative one means that the step gives out energy. Single points in PySCF, in a triple-zeta basis with diffuse functions (quadruple zeta for CCSD(T)), on ωB97X-D3(BJ) structures, with a shared spin–orbit shift and, unless the value is vertical, zero-point energy. A member may never have been made. Each ion has the lowest form that any start reached. Other isomers weren't searched for, and may lie lower. Thresholds of attachment aren't checked against measurements."], "members": [{"member": "e⁻ + InH(NH3) → InH⁻ + NH3 (L = NH3, ammine)", "ωB97M-V": 0.1, "PBE0-D3(BJ)": 0.02, "r²SCAN-D4": -0.04, "B2GP-PLYP-D3(BJ)": 0.13, "CCSD(T)": 0.05}, {"member": "e⁻ + InH(NMe3) → InH⁻ + NMe3 (L = NMe3, trimethylamine)", "ωB97M-V": 0.26, "PBE0-D3(BJ)": 0.16, "r²SCAN-D4": 0.12, "B2GP-PLYP-D3(BJ)": 0.36, "CCSD(T)": 0.27}, {"member": "e⁻ + InH(OH2) → InH⁻ + H2O (L = OH2, aqua)", "ωB97M-V": 0.01, "PBE0-D3(BJ)": -0.1, "r²SCAN-D4": -0.15, "B2GP-PLYP-D3(BJ)": 0.02, "CCSD(T)": -0.05}], "agreement": {"margin": 0.05, "all methods": {"on_each_member's_sign": {"agree": 1, "disagree": 0, "too_close_to_tell": 2}, "on_each_pair's_order": {"agree": 3, "disagree": 0}}, "PBE0-D3(BJ) against ωB97M-V": {"on_each_member's_sign": {"agree": 1, "disagree": 0, "too_close_to_tell": 2}, "on_each_pair's_order": {"agree": 3, "disagree": 0}, "mean_difference": -0.0967, "mean_absolute_difference_as_percent_of_the_mean_size": 78.4, "mean_absolute_difference_in_changes_between_members_as_percent_of_their_mean_size": 12.0}, "r²SCAN-D4 against ωB97M-V": {"on_each_member's_sign": {"agree": 1, "disagree": 0, "too_close_to_tell": 2}, "on_each_pair's_order": {"agree": 3, "disagree": 0}, "mean_difference": -0.147, "mean_absolute_difference_as_percent_of_the_mean_size": 118.9, "mean_absolute_difference_in_changes_between_members_as_percent_of_their_mean_size": 8.0}, "B2GP-PLYP-D3(BJ) against ωB97M-V": {"on_each_member's_sign": {"agree": 2, "disagree": 0, "too_close_to_tell": 1}, "on_each_pair's_order": {"agree": 3, "disagree": 0}, "mean_difference": 0.0467, "mean_absolute_difference_as_percent_of_the_mean_size": 37.8, "mean_absolute_difference_in_changes_between_members_as_percent_of_their_mean_size": 36.0}, "CCSD(T) against ωB97M-V": {"on_each_member's_sign": {"agree": 1, "disagree": 0, "too_close_to_tell": 2}, "on_each_pair's_order": {"agree": 3, "disagree": 0}, "mean_difference": -0.0333, "mean_absolute_difference_as_percent_of_the_mean_size": 32.4, "mean_absolute_difference_in_changes_between_members_as_percent_of_their_mean_size": 28.0}}}]}